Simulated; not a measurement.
{"formula": "HfFeRuGe", "space_group": "F-43m", "property": "lattice thermal conductivity", "of": {"temperature_K": 300}, "method": {"name": "the phonons' Boltzmann equation with three-phonon, four-phonon and isotope scattering, and wave-like tunnelling between branches, on forces from r²SCAN", "program": "The DFT code, phono3py 4.13 and FourPhonon 1.3, with our own scripts for the force constants", "known_error": "In our test of r²SCAN near 300 K on 44 crystals that are bonded in three dimensions, it lay typically 13% above single crystals' measured values and 50% above polycrystals', and one in ten was off by a factor of 2."}, "notes": ["Fe and Ru are ordered here on sites with like surroundings, over which a real sample may mix them at random. The conductivity is the ordered model's. Scattering by disorder is left out, so the disordered alloy's may be several times lower, above all where it mixes unlike masses.", "The conductivity is a mean over directions, for the perfect lattice as it is at 0 K, whether or not that survives to this temperature.", "The force constants were fitted to the forces in 84 randomly displaced supercells, with Born charges found by perturbation theory with r²SCAN.", "The strongest bonds set the cubic forces' share, which says little of a loosely held atom.", "The carriers' medians are weighted by the heat that each mode carries, and that of the free path needn't be the product of the other two. These medians follow whichever modes still carry the heat, so more scattering can raise them.", "Branches are counted from the lowest at each wavevector.", "The phonons' mesh has 3,375 wavevectors, and a listed mode's share of the heat is that of all its equivalent wavevectors together. The modes nearest Γ also stand for the longer waves that the mesh misses, so their shares, and those of the lowest frequencies, depend on the mesh.", "Tunnelling between branches is in the conductivity, and is left out of the shares of the heat and of the medians.", "The grains' walls are taken to scatter every phonon.", "Wavevectors q are in the reciprocal axes of the conventional cell.", "The values leave out spin–orbit coupling.", "The remaining notes are on the crystal's structure and ground state.", "r²SCAN puts the magnetic metals Cr, Fe and Co too low in energy beside many of their compounds, so one that has been made can seem unstable, most of all where that element is among its competing phases.", "In an intermetallic compound, boride, carbide or silicide of a transition metal, the gap in r²SCAN can be too wide as well as too narrow."], "structure": {"cell": {"a": 6.094}, "sites": [["Hf", "4a", 0, 0, 0], ["Fe", "4c", 0.25, 0.25, 0.25], ["Ru", "4d", 0.75, 0.75, 0.75], ["Ge", "4b", 0.5, 0.5, 0.5]], "relaxed_in": "r²SCAN", "starting_structure": "a calculated one from the Open Quantum Materials Database"}, "values": {"conductivity_W_per_m_K": 14, "isotopically_pure_conductivity_W_per_m_K": 16, "conductivity_in_100_nm_grains_W_per_m_K": 9.4, "frequency_below_which_heat_is_carried_in_100_nm_grains_cm-1": {"50%": 105, "90%": 210}, "percent_of_heat_by_the_lowest_three_branches_in_100_nm_grains": 73, "lattice_thermal_diffusivity_mm2_per_s": 5.2, "isochoric_heat_capacity_MJ_per_m3_K": 2.73, "heat_carriers": {"median_free_path_nm": 39, "median_speed_km_per_s": 2.7, "median_lifetime_ps": 13, "percent_of_heat_capacity_that_carries_half_the_heat": 2.5}, "frequency_below_which_heat_is_carried_cm-1": {"50%": 90, "90%": 199}, "percent_of_heat_by_frequency_cm-1": {"0 to 25": 6, "25 to 50": 15, "50 to 75": 15, "75 to 100": 20, "100 to 125": 14, "125 to 150": 8, "150 to 175": 4, "175 to 200": 7, "200 to 225": 5, "over 225": 4}, "percent_of_heat_by_branch": {"1": 23, "2": 23, "3": 35, "4": 1, "5": 4, "6": 5, "7 to 12": 10}, "modes_that_carry_the_most_heat": [{"branch": 3, "at": "q = (1/15, 1/15, 1/15)", "equivalent_wavevectors": 8, "frequency_cm-1": 34, "speed_km_per_s": 5.4, "lifetime_ps": 54, "percent_of_heat": 3.5}, {"branch": 3, "at": "q = (2/15, 0, 0)", "equivalent_wavevectors": 6, "frequency_cm-1": 41, "speed_km_per_s": 5.5, "lifetime_ps": 58, "percent_of_heat": 2.7}, {"branch": 3, "at": "q = (2/15, 2/15, 0)", "equivalent_wavevectors": 12, "frequency_cm-1": 56, "speed_km_per_s": 5.3, "lifetime_ps": 36, "percent_of_heat": 2.6}, {"branch": 3, "at": "q = (1/5, 1/15, 1/15)", "equivalent_wavevectors": 24, "frequency_cm-1": 66, "speed_km_per_s": 5.2, "lifetime_ps": 20, "percent_of_heat": 2.6}, {"branch": 2, "at": "q = (1/15, 1/15, 1/15)", "equivalent_wavevectors": 8, "frequency_cm-1": 19, "speed_km_per_s": 3.0, "lifetime_ps": 110, "percent_of_heat": 2.3}, {"branch": 1, "at": "q = (1/15, 1/15, 1/15)", "equivalent_wavevectors": 8, "frequency_cm-1": 19, "speed_km_per_s": 3.0, "lifetime_ps": 110, "percent_of_heat": 2.3}, {"branch": 3, "at": "q = (1/5, 1/5, 1/15)", "equivalent_wavevectors": 24, "frequency_cm-1": 85, "speed_km_per_s": 5.0, "lifetime_ps": 19, "percent_of_heat": 2.0}, {"branch": 3, "at": "q = (4/15, 2/15, 0)", "equivalent_wavevectors": 24, "frequency_cm-1": 87, "speed_km_per_s": 4.9, "lifetime_ps": 18, "percent_of_heat": 1.8}], "heat_capacity_weighted_anharmonic_linewidth_percent_of_frequency": 0.44, "cubic_forces_at_classical_thermal_displacements_percent_of_harmonic": 10, "four_phonon_percent_of_heat_carrying_phonons_scattering": 5, "tunnelling_percent_of_conductivity": 1}, "ground_state": {"method": "r²SCAN", "program": "dft", "energy_above_hull_meV_per_atom": 227, "magnetic_order": "none"}, "notes_on_the_results": {"notes": ["The conductivity would be 6% higher without four-phonon scattering, and 2% lower in the relaxation-time approximation.", "Our own correction for the longest sound waves, which phono3py's mesh samples poorly, gives 7% of the conductivity.", "By the fitted force constants, the lowest optical mode at Γ is 182 cm⁻¹, with 77% of its kinetic energy on Ge and 22% on Hf; and the lowest mode of the waves that double the cell, at L, is 105 cm⁻¹, moving the atoms mostly across the wavevector, with 65% of its kinetic energy on Hf and 25% on Ru. A mode can be low because its atoms are heavy, so these shares needn't show which atom is held most loosely.", "A separate calculation of its harmonic spectrum, by frozen waves, found no imaginary mode at its own wavevectors."]}, "run_times": {"this_property": ["Drawing of randomly displaced supercells: 1 s on 4 vCPUs (AMD EPYC).", "r²SCAN single point, 80 runs: from 10 s (20 atoms, 4×4×4 k-mesh) to 2.0 min (32 atoms, 90 k-points) on 16 vCPUs, summing to 39 min.", "r²SCAN single point, 8 runs (16 atoms): from 29 s (4×4×4 k-mesh) to 67 s (72 k-points) on 4 vCPUs (Intel Xeon), summing to 6.7 min.", "r²SCAN DFPT permittivity and Born charges with their ground state (4 atoms, 9×9×9 k-mesh, 14×14×14 k-mesh for the density and further k-points of its own for the field's response): 58 s on 4 vCPUs (Intel Xeon).", "phono3py and FourPhonon, phonon Boltzmann transport with three-phonon scattering and randomly sampled four-phonon processes, after a fit of force constants to given forces (4 atoms, 3,375 three-phonon q-points): 1.7 min on 16 vCPUs (AMD EPYC).", "Together these used 11 vCPU-hours."]}}